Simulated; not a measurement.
{"formula": "Sr4Nb2O9", "space_group": "P6_3/m", "property": "band gap under pressure", "method": {"name": "r²SCAN, from cells of slightly less and more volume with the shape and atoms relaxed, at 0 K", "program": "dft", "known_error": "In our tests of r²SCAN on nine mostly stiff crystals without moments, the gap's dE/d ln V was on average 1.0 eV from the measured one and its dE/dP 7 meV per GPa, though a soft crystal's error per GPa can be many times that."}, "notes": ["The remaining notes are on the crystal's structure and ground state.", "In a wide-gap oxide of Ti, V, Nb, Ta, Mo or W, the gap in r²SCAN is typically 0 to 15% below the measured edge of absorption, by our tests."], "caution": "Some of these results are doubtful; see the notes after them.", "values": {"gap_slope_with_pressure_meV_per_GPa": 1.6, "gap_slope_with_log_volume_eV": -0.15, "least_direct_gap_slope_with_log_volume_eV": -0.74, "hydrostatic_bulk_modulus_GPa": 90.1}, "structure": {"cell": {"a": 5.884, "c": 15.692}, "sites": [["Sr", "2a", 0, 0, 0.25], ["Sr", "2b", 0, 0, 0], ["Sr", "4f", "1/3", "2/3", 0.139], ["Nb", "4f", "1/3", "2/3", 0.6542], ["O", "6h", 0.448, 0.0375, 0.25], ["O", "12i", 0.0826, 0.3502, 0.6031]], "relaxed_in": "r²SCAN", "starting_structure": "a calculated one from the Alexandria database"}, "ground_state": {"method": "r²SCAN", "program": "dft", "energy_above_hull_meV_per_atom": 0, "band_gap_eV": 4.34, "magnetic_order": "none"}, "notes_on_the_results": {"notes": ["With 2% less and more volume (steps of 0.02 in ln V), and the shape and atoms relaxed, the pressure changes by +1.89 and −1.71 GPa, which is a bulk modulus of 90.1 GPa. Each 1% of volume changes a by 0.21% and c by 0.57%.", "The r²SCAN gap changes by +1 meV when squeezed and by −5 meV when stretched, so dE/d ln V is −0.15 eV and dE/dP is 1.6 meV per GPa. The two sides differ, so that slope is rough.", "The least direct gap changes by +14 meV when squeezed and by −16 meV when stretched, so its dE/d ln V is −0.74 eV and its dE/dP is 8.2 meV per GPa.", "A slope of under 1 eV in the volume is within the method's error, so even its sign is unsure."]}, "run_times": {"this_property": ["r²SCAN relaxation in a fixed cell, 5 runs (30 atoms, 147 k-points): from 17 s (2 steps) to 28 s (5 steps) on 16 vCPUs (AMD EPYC), summing to 2.0 min.", "r²SCAN single point with band energies, 3 runs (30 atoms, 32 k-points, bands at 25 k-points): 11 to 14 s each on 16 vCPUs (AMD EPYC), summing to 36 s.", "Together these used 42 vCPU-minutes."]}}